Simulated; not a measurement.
{"material": "amorphous SiO₂/largely crystalline HfO₂ with an oxide layer of 75% Al and 25% V", "family": "dipole layers between amorphous silica and largely crystalline hafnia", "design": {"dopant": "V", "codopant": "Al", "share": 75}, "added_cations_1e14_per_cm2": {"Al": 5.44, "V": 1.81}, "method": "Learned potentials made this structure. NEP89 quenched the two films, and PET-MAD relaxed them, and then, with every mass set to 25 u, melted the middle of the stack at 5000 K, held it at 3200 K for 4.5 ps, cooled it to 1400 K in 9 ps and then to 100 K, and relaxed it. r²SCAN at 500 eV (PAW, Γ point, dipole correction) then relaxed it for up to 12 steps, towards 0.12 eV/Å. Atoms tagged 0 stayed where the potentials put them, and those tagged 2 moved as one body. The undoped stacks' and crystalline oxides' values were calculated beforehand in the DFT code, with the same PAW files. A threshold shift is the vacuum step of a blank, which is the same stack with a layer of HfO₂, less this stack's.", "check_against_measurements": "This method missed its check: for six elements, differences between mean shifts were 0.32 V off, where 0.25 was allowed and predicting no change gives 0.44. That supports a large change's direction, and not its size. The other quantities are unchecked. Measured with Al alone, in other stacks: +40 mV for each 10¹⁴/cm² (Suarez-Segovia et al., IEEE Electron Device Letters), and +0.12 V for 0.56 nm of its oxide (Zheng et al., IEEE Transactions on Electron Devices, 2022). No measured shift was compared for V.", "limits": "There is no silicon channel, gate metal or fixed charge, and the layer was put at the interface by hand. The potentials have no explicit long-range electrostatics. PET-MAD's energies favour large dipoles more than r²SCAN's do, so it probably exaggerates differences between layers. The slab's free faces can set its gap. The melt's height is fixed by an assumed volume for each oxide, which the added thickness mostly repeats.", "note": "This is one small glass. Its step scatters from glass to glass by 0.6 to 1.2 V, depending on the layer, so only the mean of many is a prediction. A state's shares are as the DFT code divides it among the atoms, and another division would give other shares.", "zero_of_the_shifts": "The blank only adds HfO₂ to HfO₂, which should shift nothing, yet its vacuum step lies 0.26 ± 0.05 V from that of the stack with no layer, for an unknown cause. So the zero of these shifts is unsure by about that much, and those from the blank were mostly more negative than the measured ones.", "threshold_shift_of_all_cells_V": {"mean": 0.284, "standard_error": 0.077, "cells": 127, "mean_from_the_stack_with_no_layer": 0.555}, "r2SCAN": {"vacuum_step_hafnia_less_silica_eV": -0.773, "slab_gap_eV": 1.79, "highest_filled_state_shares": {"O": 0.94, "Si": 0.0, "Hf": 0.05, "Al": 0.0, "V": 0.0}, "lowest_empty_state_shares": {"O": 0.26, "Si": 0.01, "Hf": 0.0, "Al": 0.02, "V": 0.71}, "threshold_shift_V": -0.225, "largest_force_left_eV_per_angstrom": 0.074, "dopants": {"Al": {"effective_coordination_number": 4.06, "oxygen_bond_angstrom": 1.792, "share_of_its_oxygens_on_Si": 0.36, "share_of_its_oxygens_on_Hf": 0.5}, "V": {"effective_coordination_number": 3.69, "oxygen_bond_angstrom": 1.717, "share_of_its_oxygens_on_Si": 0.38, "share_of_its_oxygens_on_Hf": 0.12}}, "Si_O_Si_bridges": 41, "oxygens_on_one_Si": 14, "O_O_bonds": 0}, "structure_from_the_learned_potentials": {"cell_angstrom": [10.5, 10.5, 29.0], "elements": "O O Si Si Si Si O Si O O O Si O O O O O O O O Si Si Si Si O O O O O O O Si O O O O O O Si O Si O O O Si Si Si Si O O Si Si Si O O O Si O O O O O O Si Si Si O O O O O O Hf O O O Hf O Hf O O Hf Hf O Hf O O O O Hf O Hf Hf O O O O O O O O O O O O O O O O Hf O O Hf Hf O Hf O O O O Hf Hf Hf O Hf Hf Hf Hf O O O O O O Hf O O O O Hf Hf O O Hf O Al O Al Al O O O Al V O O O Al O O O O Al V O O", "tags": "0100001111100111010100100100001000100110110110111110111110110001001100001121112222212221222111221122212121111112122221121212122112112221121121211111111111111111111111", "positions_angstrom": [[1.488, 1.186, 6.983], [3.564, 1.233, 10.203], [5.208, 3.607, 6.327], [2.001, 6.512, 8.548], [0.108, 1.765, 7.677], [2.524, 10.424, 6.757], [9.148, 3.101, 11.156], [6.603, 1.149, 11.904], [3.773, 3.141, 12.117], [2.577, 0.834, 12.648], [6.25, 2.734, 11.811], [10.142, 4.735, 7.977], [2.964, 9.984, 8.275], [9.201, 6.36, 15.563], [3.599, 9.164, 13.633], [7.891, 1.017, 12.93], [0.076, 7.246, 5.183], [10.014, 7.205, 11.39], [6.92, 10.474, 6.195], [5.243, 9.439, 9.796], [5.449, 0.636, 6.529], [6.545, 5.991, 6.468], [0.476, 2.632, 16.157], [3.738, 6.014, 6.192], [5.057, 3.62, 7.943], [6.924, 3.79, 9.612], [7.717, 6.801, 5.712], [5.443, 2.107, 5.85], [2.614, 6.814, 5.359], [1.752, 9.341, 5.825], [1.963, 7.077, 10.065], [5.653, 4.68, 9.006], [9.348, 0.839, 7.168], [1.266, 7.563, 7.551], [7.579, 8.232, 10.658], [9.539, 5.99, 7.156], [3.376, 6.123, 7.776], [0.129, 2.832, 17.743], [8.262, 4.228, 10.372], [9.103, 8.836, 6.298], [4.007, 0.219, 13.475], [0.077, 1.754, 9.26], [10.342, 3.314, 7.197], [10.286, 0.844, 11.666], [5.138, 3.972, 11.804], [9.23, 7.217, 6.112], [2.837, 2.025, 11.456], [8.376, 7.116, 11.569], [4.807, 4.804, 10.387], [9.239, 4.666, 9.233], [10.432, 2.152, 10.81], [4.172, 0.146, 9.154], [1.141, 7.485, 11.423], [7.943, 5.563, 11.229], [7.841, 4.431, 14.339], [1.93, 6.76, 12.694], [9.128, 4.786, 15.388], [7.96, 9.428, 8.392], [1.435, 2.743, 11.148], [7.16, 0.425, 10.565], [6.523, 4.466, 5.901], [3.907, 4.44, 5.764], [3.986, 0.092, 6.009], [6.947, 9.484, 9.778], [1.427, 7.761, 5.935], [8.323, 10.082, 6.966], [5.54, 5.029, 12.924], [10.464, 3.911, 15.2], [5.176, 6.732, 6.001], [1.083, 5.178, 8.588], [6.45, 5.825, 8.119], [5.37, 0.556, 8.148], [7.505, 1.397, 19.761], [5.562, 3.419, 16.259], [7.5, 4.221, 21.995], [9.36, 8.121, 19.449], [5.825, 9.399, 18.394], [6.38, 6.639, 15.303], [7.501, 8.002, 23.374], [0.505, 6.756, 21.792], [4.0, 4.227, 22.004], [5.751, 5.338, 22.278], [3.999, 8.005, 23.379], [4.059, 0.732, 17.957], [5.751, 0.094, 22.286], [0.5, 4.226, 22.004], [9.25, 1.456, 23.766], [3.893, 3.305, 18.183], [2.249, 1.461, 23.774], [4.0, 2.757, 23.398], [5.751, 1.458, 23.764], [0.539, 6.751, 19.555], [3.862, 2.092, 16.45], [9.14, 2.768, 19.788], [2.251, 9.154, 23.81], [2.25, 3.906, 23.817], [1.254, 8.318, 14.848], [0.38, 0.143, 18.383], [9.247, 3.902, 23.816], [0.503, 9.48, 21.994], [3.993, 1.508, 21.811], [5.47, 5.415, 20.097], [2.249, 6.711, 23.757], [2.362, 0.326, 20.073], [7.499, 1.504, 21.809], [9.25, 5.576, 20.202], [5.343, 8.824, 16.55], [6.21, 2.81, 19.242], [8.385, 3.928, 16.61], [5.573, 4.435, 18.252], [5.99, 7.997, 19.872], [3.988, 6.756, 21.793], [8.032, 7.948, 15.936], [0.502, 8.004, 23.379], [5.752, 9.149, 23.806], [2.25, 0.099, 22.291], [7.5, 9.476, 21.988], [3.915, 8.744, 18.891], [7.63, 1.597, 15.395], [3.999, 9.481, 21.994], [2.297, 9.801, 18.219], [0.5, 2.756, 23.398], [3.826, 1.882, 19.712], [9.252, 6.706, 23.746], [0.456, 1.703, 19.671], [9.25, 5.337, 22.278], [2.25, 5.344, 22.283], [4.073, 6.899, 19.657], [5.71, 0.35, 20.127], [5.754, 3.903, 23.816], [7.655, 0.018, 18.272], [2.086, 2.788, 19.923], [5.749, 6.709, 23.744], [0.502, 1.508, 21.811], [7.5, 2.754, 23.394], [2.342, 5.915, 20.122], [9.259, 0.256, 20.213], [9.249, 9.147, 23.804], [7.732, 9.605, 14.735], [7.687, 6.953, 19.614], [9.252, 0.093, 22.287], [0.146, 5.557, 18.058], [7.499, 6.75, 21.79], [9.246, 4.308, 18.501], [5.274, 0.38, 12.465], [0.8, 10.364, 12.587], [9.591, 9.155, 16.661], [0.429, 9.958, 15.709], [7.122, 3.229, 15.559], [4.618, 6.23, 17.71], [1.386, 9.034, 11.718], [4.303, 1.085, 14.769], [6.811, 5.863, 13.757], [8.554, 0.514, 14.434], [2.074, 2.632, 15.952], [10.254, 10.122, 13.987], [10.231, 1.26, 15.65], [9.34, 9.689, 18.505], [7.823, 7.158, 13.097], [3.524, 6.883, 15.122], [2.037, 10.276, 16.324], [7.404, 7.956, 17.78], [4.914, 7.172, 16.196], [2.559, 7.761, 14.043], [7.46, 5.351, 18.38], [1.481, 8.057, 18.493]]}, "structure_after_r2SCAN": {"cell_angstrom": [10.5, 10.5, 29.0], "elements": "O O Si Si Si Si O Si O O O Si O O O O O O O O Si Si Si Si O O O O O O O Si O O O O O O Si O Si O O O Si Si Si Si O O Si Si Si O O O Si O O O O O O Si Si Si O O O O O O Hf O O O Hf O Hf O O Hf Hf O Hf O O O O Hf O Hf Hf O O O O O O O O O O O O O O O O Hf O O Hf Hf O Hf O O O O Hf Hf Hf O Hf Hf Hf Hf O O O O O O Hf O O O O Hf Hf O O Hf O Al O Al Al O O O Al V O O O Al O O O O Al V O O", "tags": "0100001111100111010100100100001000100110110110111110111110110001001100001121112222212221222111221122212121111112122221121212122112112221121121211111111111111111111111", "positions_angstrom": [[1.488, 1.186, 6.983], [3.565, 1.251, 10.182], [5.208, 3.607, 6.327], [2.001, 6.512, 8.548], [0.108, 1.765, 7.677], [2.524, 10.424, 6.757], [9.144, 3.116, 11.153], [6.579, 1.133, 11.89], [3.752, 3.148, 12.095], [2.562, 0.835, 12.612], [6.23, 2.724, 11.823], [10.142, 4.735, 7.977], [2.964, 9.984, 8.275], [9.169, 6.305, 15.514], [3.526, 9.164, 13.61], [7.881, 0.945, 12.882], [0.076, 7.246, 5.183], [9.995, 7.187, 11.34], [6.92, 10.474, 6.195], [5.231, 9.433, 9.787], [5.449, 0.636, 6.529], [6.545, 5.991, 6.468], [0.397, 2.585, 16.093], [3.738, 6.014, 6.192], [5.057, 3.62, 7.943], [6.92, 3.771, 9.599], [7.717, 6.801, 5.712], [5.443, 2.107, 5.85], [2.614, 6.814, 5.359], [1.752, 9.341, 5.825], [1.964, 7.086, 10.052], [5.653, 4.68, 9.006], [9.348, 0.839, 7.168], [1.266, 7.563, 7.551], [7.563, 8.238, 10.643], [9.539, 5.99, 7.156], [3.376, 6.123, 7.776], [0.066, 2.81, 17.672], [8.252, 4.228, 10.361], [9.103, 8.836, 6.298], [3.974, 0.21, 13.448], [0.052, 1.748, 9.259], [10.342, 3.314, 7.197], [10.293, 0.873, 11.68], [5.121, 3.971, 11.798], [9.23, 7.217, 6.112], [2.819, 2.032, 11.433], [8.361, 7.114, 11.544], [4.809, 4.807, 10.38], [9.233, 4.666, 9.225], [10.425, 2.165, 10.806], [4.172, 0.146, 9.154], [1.115, 7.488, 11.393], [7.909, 5.571, 11.189], [7.776, 4.425, 14.279], [1.895, 6.754, 12.654], [9.075, 4.735, 15.319], [7.96, 9.428, 8.392], [1.428, 2.763, 11.112], [7.129, 0.44, 10.53], [6.523, 4.466, 5.901], [3.907, 4.44, 5.764], [3.986, 0.092, 6.009], [6.936, 9.486, 9.765], [1.427, 7.761, 5.935], [8.323, 10.082, 6.966], [5.507, 5.039, 12.91], [10.393, 3.843, 15.108], [5.176, 6.732, 6.001], [1.083, 5.178, 8.588], [6.45, 5.825, 8.119], [5.37, 0.556, 8.148], [7.43, 1.377, 19.699], [5.492, 3.423, 16.196], [7.431, 4.187, 21.929], [9.253, 8.083, 19.38], [5.739, 9.378, 18.352], [6.34, 6.674, 15.263], [7.432, 7.968, 23.308], [0.436, 6.721, 21.727], [3.931, 4.192, 21.939], [5.682, 5.303, 22.212], [3.929, 7.97, 23.314], [3.969, 0.734, 17.896], [5.682, 0.059, 22.221], [0.431, 4.191, 21.938], [9.181, 1.422, 23.701], [3.82, 3.301, 18.122], [2.18, 1.426, 23.708], [3.931, 2.722, 23.332], [5.681, 1.424, 23.699], [0.46, 6.721, 19.488], [3.794, 2.101, 16.406], [9.062, 2.731, 19.715], [2.181, 9.119, 23.745], [2.181, 3.871, 23.752], [1.227, 8.236, 14.858], [0.315, 0.132, 18.319], [9.178, 3.867, 23.75], [0.434, 9.445, 21.929], [3.924, 1.473, 21.745], [5.421, 5.402, 20.031], [2.18, 6.676, 23.692], [2.282, 0.316, 20.01], [7.43, 1.469, 21.743], [9.171, 5.537, 20.13], [5.145, 8.847, 16.535], [6.127, 2.788, 19.189], [8.329, 3.878, 16.538], [5.503, 4.426, 18.199], [5.916, 7.977, 19.824], [3.919, 6.721, 21.728], [8.039, 7.904, 15.916], [0.433, 7.969, 23.313], [5.683, 9.115, 23.74], [2.181, 0.065, 22.226], [7.431, 9.442, 21.922], [3.827, 8.738, 18.902], [7.537, 1.595, 15.296], [3.93, 9.446, 21.929], [2.234, 9.779, 18.164], [0.431, 2.722, 23.333], [3.756, 1.867, 19.657], [9.182, 6.672, 23.68], [0.394, 1.683, 19.616], [9.181, 5.302, 22.212], [2.181, 5.309, 22.217], [3.995, 6.886, 19.609], [5.638, 0.327, 20.057], [5.684, 3.868, 23.751], [7.589, -0.02, 18.217], [2.017, 2.772, 19.857], [5.679, 6.674, 23.679], [0.433, 1.474, 21.746], [7.431, 2.72, 23.329], [2.265, 5.902, 20.056], [9.188, 0.218, 20.142], [9.18, 9.112, 23.738], [7.708, 9.583, 14.744], [7.59, 6.905, 19.547], [9.183, 0.059, 22.222], [0.073, 5.529, 17.989], [7.43, 6.715, 21.725], [9.179, 4.277, 18.432], [5.248, 0.356, 12.438], [0.784, 10.357, 12.577], [9.552, 9.102, 16.649], [0.372, 9.902, 15.678], [7.041, 3.227, 15.489], [4.563, 6.227, 17.658], [1.342, 9.04, 11.675], [4.272, 1.087, 14.733], [6.775, 5.885, 13.73], [8.517, 0.494, 14.42], [1.992, 2.568, 15.87], [10.232, 10.064, 13.957], [10.118, 1.212, 15.609], [9.279, 9.677, 18.492], [7.82, 7.153, 13.072], [3.519, 6.825, 15.039], [1.972, 10.236, 16.264], [7.281, 7.908, 17.698], [4.867, 7.176, 16.16], [2.526, 7.728, 14.018], [7.392, 5.313, 18.285], [1.377, 8.056, 18.448]]}, "run_times": ["melt and quench of 2 cells with the learned potential PET-MAD, 64 runs (166 atoms): 2,394 to 5,449 s each on 4 vCPUs (AMD EPYC, Intel Xeon).", "r²SCAN relaxation, 128 runs (166 atoms): 111 to 646 s each on 16 vCPUs (AMD EPYC, Intel Xeon).", "HSE06 single point, 4 runs (166 atoms): 408 to 1,117 s each on 16 vCPUs (AMD EPYC, Intel Xeon)."]}